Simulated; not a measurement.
{"formula": "CuMgCoF6", "space_group": "C2/c", "property": "band gap", "method": {"name": "HSE06, without phonons or spin–orbit coupling", "program": "dft", "known_error": "In our tests on 44 magnetic insulators of 3d metals, HSE06 missed the measured gap, mostly an edge of absorption, by 0.7 eV on average, and was usually too wide."}, "notes": ["The least direct gap is taken within one spin.", "HSE06's band edges were sought on its k-mesh, at points where the ground state's bands lie at or near their edges, and where its own levels pointed to a narrower gap. So a place that symmetry doesn't fix is usually taken from those bands, and is only rough.", "Excitations within a partly filled d shell can absorb light far below this gap.", "Coordinates of k are in the reciprocal axes of the conventional cell.", "The remaining notes are on the crystal's structure and ground state.", "r²SCAN+U can choose the wrong magnetic order, or give one to a crystal that really has none."], "caution": "The crystal's structure or ground state is in some doubt; see the notes after the results.", "structure": {"cell": {"a": 5.109, "b": 8.927, "c": 8.786, "beta": 91.08}, "sites": [["Cu", "4a", 0, 0, 0], ["Mg", "4e", 0, 0.3213, 0.25], ["Co", "4e", 0, 0.6545, 0.25], ["F", "8f", 0.1554, 0.1525, 0.375], ["F", "8f", 0.1718, 0.4864, 0.3708], ["F", "8f", 0.1814, 0.1826, 0.8654]], "relaxed_in": "r²SCAN+U (U = 2.3 eV on Co)", "starting_structure": "a calculated one from the Alexandria database"}, "values": {"band_gap_eV": 3.25, "gap_type": "between opposite spins", "valence_top_at": "Γ", "conduction_bottom_at": "near k = (0.37, 0.01, 0.27)", "least_direct_gap_eV": 4.01, "least_direct_gap_at": "near k = (0.24, 0, −0.3)", "sizes_of_the_largest_moments_within_atomic_spheres_μB": {"Co": 2.63, "Cu": 0.84}}, "ground_state": {"method": "r²SCAN+U", "program": "dft", "energy_above_hull_meV_per_atom": 59, "band_gap_eV": 1.0, "magnetic_order": "ferrimagnetic", "kind_of_order_is_decided_in_this_method": false}, "notes_on_the_results": {"notes": ["The valence top is in the minority spin, and the conduction bottom in the other.", "The remaining notes are on the crystal's structure and ground state.", "The crystal's relaxation began in space group P-31c with 18 atoms in the primitive cell, and didn't keep that symmetry.", "The magnetic order is undecided, since the lowest states are too close to rank with confidence."]}, "run_times": {"this_property": ["HSE06 single point with band energies (18 atoms, 32 k-points, bands at 3 k-points, spin-polarised): 3.2 min on 16 vCPUs (AMD EPYC)."]}}